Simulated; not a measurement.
{"formula": "PtIn10S10", "space_group": "Pbam", "property": "refractive index and optical absorption", "method": {"name": "r²SCAN with spin–orbit coupling, by independent particles, with the shift that would give HSE06's gap without the coupling, and without excitons, local fields or phonons", "program": "dft"}, "notes": ["Optical spectrum by independent particles, in the DFT code with r²SCAN and spin–orbit coupling, on the structure that r²SCAN+rVV10 relaxed, without excitons, local fields or phonons. Each transition is smeared by 0.1 eV, which limits how well an onset is placed."], "caution": "Some of these results are doubtful; see the notes after them.", "values": {"refractive_index_at_589_nm": null, "onset_of_direct_absorption_at_1_per_μm_eV": null}, "structure": {"cell": {"a": 11.43, "b": 11.96, "c": 7.361}, "sites": [["Pt", "2a", 0, 0, 0], ["In", "4f", 0, 0.5, 0.2681], ["In", "4g", 0.1666, 0.1517, 0], ["In", "4h", 0.1419, 0.2197, 0.5], ["In", "8i", 0.1248, 0.9061, 0.2503], ["S", "4g", 0.1107, 0.6093, 0], ["S", "4h", 0.0752, 0.7671, 0.5], ["S", "4h", 0.2213, 0.0331, 0.5], ["S", "8i", 0.1678, 0.3244, 0.2193]], "relaxed_in": "r²SCAN+rVV10", "starting_structure": "a calculated one from the Open Quantum Materials Database"}, "ground_state": {"method": "r²SCAN+rVV10", "program": "dft", "energy_above_hull_meV_per_atom": 28, "magnetic_order": "none"}, "notes_on_the_results": {"notes": ["Since the unshifted direct gap with the coupling is so narrow, none of the figures in these notes is given as a value.", "Every transition is moved up by 0.19 eV, which without the coupling would make the least direct gap 0.35 eV, as in HSE06. The coupling narrows r²SCAN's least direct gap by 0.01 eV, to 0.15 eV, which the shift makes 0.34 eV. It narrows r²SCAN's band gap by 0.01 eV, and the same change turns the 0.35 eV in HSE06 into 0.34 eV.", "Averaged over polarisations, absorption reaches 1 per μm (10⁴ cm⁻¹) at 0.35 eV, which is 0.01 eV above the band gap of 0.34 eV, and 10 per μm at 2.39 eV. At 589 nm (2.10 eV) it is 5.6 per μm. The value at 589 nm is rough: near that height above the edge, a sum on this k-mesh without the coupling is up to 30% off the converged absorption. The absorption that is given below without the coupling is the converged one.", "Some polarisation reaches 1 per μm at 0.34 eV, and at 1.09 eV all of them do, a spread of 0.74 eV. By axis, it is first reached at 1.09 eV along a, 0.68 eV along b and 0.34 eV along c.", "Up to 7 eV, the mean ε₂, smoothed by 0.1 eV, has peaks of 2.1 at 0.5 eV, 3.2 at 1.5 eV and 10 at 4.8 eV.", "With the ions held, the mean permittivity is 11.07 in the static limit, for a long-wave index of 3.33 and a birefringence of 0.921. At 589 nm the mean refractive index is 3.14 (3.38 along a, 3.16 along b and 2.88 along c), with a birefringence of 0.507. That photon's energy lies above the direct gap, so the index there is the real part of a complex one, and can change fast with the wavelength. The mean index rises by 0.5796 from 656 to 486 nm, for an Abbe number of 3.7, which doesn't count, since the crystal absorbs at or near those wavelengths.", "Sunlight (AM1.5G) offers 68.0 mA/cm² above the band gap of 0.34 eV, of which a film 500 nm thick on a mirror, with no reflection at its front, absorbs 65.1. With only the radiative loss of a perfect absorber with that gap, the film's efficiency would be 6.6%.", "Without the coupling, by the same functional and shift, absorption would reach 1 per μm at 0.35 eV, which is at its band gap of 0.35 eV; the spread between polarisations would be 0.76 eV; at 589 nm the absorption would be 5.5 per μm and the index 3.14; the film's efficiency would be 6.8%.", "The shift exceeds the unshifted direct gap with the coupling, so the strength of the absorption near the edge is uncertain. With the coupling the unshifted direct gap is under 0.15 eV. In this sum one k-point at so narrow a gap stands for its whole cell of the mesh, or is missed, so the absorption near the edge and the permittivity can be out several times over.", "The remaining notes are on the crystal's structure and ground state.", "The ground state's band edges weren't searched for again with spin–orbit coupling, so its gap with that may be too wide.", "In r²SCAN+rVV10, a gap as narrow as this crystal's is often half the real one, or less."], "on_the_method": {"known_error": "Our tests don't cover a spectrum that fails its checks."}}, "run_times": {"this_property": ["r²SCAN single point (42 atoms, 12 k-points): 19 s on 4 vCPUs (AMD EPYC).", "r²SCAN single point (42 atoms, 54 k-points): 13 s on 16 vCPUs (AMD EPYC).", "r²SCAN single point with band energies, 2 runs (42 atoms, 24 k-points): 19 s (bands at 36 k-points) and 20 s (bands at 4 k-points) on 16 vCPUs.", "HSE06 single point with band energies, 3 runs (42 atoms, 4 k-points): from 25 s (bands at 4 k-points) to 56 s (bands at 6 k-points) on 32 vCPUs (AMD EPYC), summing to 1.8 min.", "HSE06 single point (42 atoms, 4 k-points): 34 s on 32 vCPUs (AMD EPYC).", "r²SCAN+SOC single point with band energies (42 atoms, 16 k-points, with a search for the band edges over many further k-points): 57 s on 16 vCPUs (AMD EPYC).", "r²SCAN+SOC ground state and band symmetries (42 atoms, 4×4×4 k-mesh): 35 min on 16 vCPUs (Intel Xeon).", "r²SCAN+SOC single point with independent-particle optics (42 atoms, 45 k-points, 360-point k-mesh for the optics, 804 bands): 49 min on 16 vCPUs (Intel Xeon).", "r²SCAN single point with independent-particle optics, 2 runs (42 atoms, 45 k-points, 402 bands): 92 s (k·p interpolation between the k-points) and 13 min (360-point k-mesh for the optics) on 16 vCPUs (Intel Xeon).", "Together these used 28 vCPU-hours."]}}